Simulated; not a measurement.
{"formula": "Cs3MnF5", "space_group": "I4/mcm", "property": "magnetocrystalline anisotropy and orbital moments", "method": {"name": "r²SCAN with spin–orbit coupling, in the projected form, by second variation", "program": "dft", "known_error": "On insulators with first-row d³ or high-spin d⁵ ions in our tests, it missed the measured anisotropy by up to 0.35 meV per magnetic atom. On eight of those in the DFT code, second variation missed by up to 0.13 meV, which was half of that crystal's measured value, and gave the wrong sign for one with a tiny anisotropy. r²SCAN has no unique form for spins that can tilt. On 60 random magnets with small cells, in the DFT code but with older PAW data and coarser k-meshes, the spin–orbit part in its multicollinear form, which we trust less, differed from the projected form's by a median of 21%, and had the other sign for 6. In the projected form, second variation came within 10% of self-consistent runs for 56 of the 58 of those that had both."}, "notes": ["These values belong to the calculated collinear order, which may well not be the real one, and another order would have others.", "The anisotropy is for 0 K, and includes the dipolar energy.", "An element's sites are numbered as they come in the structure.", "The remaining notes are on the crystal's structure and ground state.", "In our tests on five chlorides and bromides, the gap in r²SCAN with a U was up to 1.5 eV too narrow. We have tested no fluoride, whose gap may be several eV too narrow.", "r²SCAN+U can choose the wrong magnetic order, or give one to a crystal that really has none."], "caution": "Some of these results are doubtful; see the notes after them.", "values": {"anisotropy_constant_MJ_per_m3": 0.014, "anisotropy_energy_meV_per_magnetic_atom": 0.018, "easy_axis": "c", "direction_is_clear_of_the_known_error": false}, "structure": {"cell": {"a": 7.955, "c": 12.97}, "sites": [["Cs", "4a", 0, 0, 0.25], ["Cs", "8h", 0.1751, 0.6751, 0], ["Mn", "4b", 0, 0.5, 0.25], ["F", "4c", 0, 0, 0], ["F", "16l", 0.1393, 0.6393, 0.343]], "relaxed_in": "r²SCAN+U (U = 1.7 eV on Mn)", "starting_structure": "a calculated one from the Alexandria database"}, "ground_state": {"method": "r²SCAN+U", "program": "dft", "energy_above_hull_meV_per_atom": 63, "magnetic_order": "antiferromagnetic", "kind_of_order_is_decided_in_this_method": false}, "notes_on_the_results": {"notes": ["In the calculated order, spins are opposed in all of the Mn–Mn pairs at 5.62 Å and in all at 6.49 Å. The real crystal's pattern can be another.", "Spin–orbit coupling is added to the collinear state by second variation. In r²SCAN the spin moments within atomic spheres are Mn ±3.99, F2 ±0.06 μB. This calculation leaves out the U, so its moments and gap differ from the ground state's. Without spin–orbit coupling, and on a rough k-mesh, the gap is about 3.7 eV.", "The easy axis comes out as c. Spins at right angles to it, along a, cost 0.0176 meV per magnetic atom more, so K = 0.0137 MJ/m³, to within about 0.0001 from the k-points and their smearing. K is less than semilocal functionals usually miss by in an insulator, so which direction is easier isn't settled.", "In meV per magnetic atom, the energy along a less that along c is made of +0.0072 from spin–orbit coupling in second variation and +0.0103 from the dipolar fields between the atoms (without a sample's shape). Half the change in each element's spin–orbit energy is Cs +0.0033, Mn +0.0073, F −0.0033. That splits what two elements cause together equally between them, and would add up to the first part if second order were exact.", "Orbital moments projected on orthogonalised (Löwdin) atomic orbitals are all under 0.002 μB.", "The dipolar part is summed over the spin density of the run without spin–orbit coupling. It leaves out each atom's field on itself, taking an atom to be all the points that lie nearest to it. With touching spheres as the atoms, it would be +0.0041 meV per magnetic atom, in place of +0.0103.", "In its projected form, r²SCAN sees the spin density only along the direction that is being tested, so a tilt of the spins away from that direction has no exchange field.", "The finest k-mesh has 216 points, with a smearing of 0.05 eV. The directions are compared by their free energies at that smearing. The PAW data and the cutoff, of 627 eV, are the defaults of the DFT code.", "The remaining notes are on the crystal's structure and ground state.", "The magnetic order is undecided, since the lowest states are too close to rank with confidence.", "The gap depends on the order: in r²SCAN+U and on the same k-points, another state, with a net moment of 5.0 μB per formula unit, has a gap that is 0.22 eV narrower."]}, "run_times": {"this_property": ["r²SCAN single point (18 atoms, 3×3×3 k-mesh, spin-polarised): 18 s on 4 vCPUs (Intel Xeon).", "NumPy and SciPy, dipolar sum over the spin density: 20 s on 4 vCPUs (Intel Xeon).", "r²SCAN single point with force-theorem magnetic anisotropy, continued from the converged state (18 atoms, 3×3×3 k-mesh, 6×6×6 k-mesh for the non-self-consistent bands, spin-polarised): 2.3 min on 4 vCPUs (Intel Xeon).", "Together these used 12 vCPU-minutes."]}}